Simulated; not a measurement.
{"formula": "PbO", "space_group": "I4/m", "property": "effective masses", "method": {"name": "r²SCAN+rVV10 without spin–orbit coupling or phonons, as the bare bands' conductivity masses, averaged over each edge's carriers at 300 K", "program": "The DFT code and BoltzTraP2 26.3.1", "known_error": "In our tests against HSE06 with spin–orbit coupling, r²SCAN's mean masses were 8% off for the electrons of 12 semiconductors and 13% off for the holes of nine, which were mostly too light."}, "notes": ["A carrier's mass is the harmonic mean over directions.", "The distance to the next band is the least at one k-point, among the states within 0.1 eV of the edge.", "Spin–orbit coupling on its heavy atoms can change the masses markedly.", "Coordinates of k are in the reciprocal axes of the conventional cell.", "The remaining notes are on the crystal's structure and ground state.", "The gap in r²SCAN+rVV10 is typically 20 to 30% too narrow, by our tests."], "caution": "Some of these results are doubtful; see the notes after them.", "structure": {"cell": {"a": 10.194, "c": 3.454}, "sites": [["Pb", "8h", 0.066, 0.2575, 0], ["O", "8h", 0.1295, 0.6437, 0]], "relaxed_in": "r²SCAN+rVV10", "starting_structure": "a calculated one from the Alexandria database"}, "values": {"electron_mass_mₑ": 0.39, "electron_masses_by_direction_mₑ": {"in the ab plane": 0.4, "along c": 0.38}, "electron_density_of_states_mass_mₑ": 0.81, "effective_density_of_conduction_states_at_300_K_per_cm3": 1.8e+19, "conduction_bottom_at": "zone-boundary point k = (0.5, 0.5, 0)", "distance_to_the_next_conduction_band_eV": 1.27, "hole_mass_mₑ": 0.69, "hole_masses_by_direction_mₑ": {"in the ab plane": 0.47, "along c": 8.4}, "hole_density_of_states_mass_mₑ": 1.9, "effective_density_of_valence_states_at_300_K_per_cm3": 6.7e+19, "valence_top_at": "near k = (0, 0, 0.15)", "distance_to_the_next_valence_band_eV": 0.92}, "ground_state": {"method": "r²SCAN+rVV10", "program": "dft", "energy_above_hull_meV_per_atom": 124, "magnetic_order": "none"}, "notes_on_the_results": {"notes": ["HSE06 puts the valence top near k = (0, 0, 0.22), so the holes' masses may differ from these.", "The remaining notes are on the crystal's structure and ground state.", "The crystal lies 124 meV per atom above another structure of this formula, a measured one (COD 9012701) in space group P4/nmm."]}, "run_times": {"this_property": ["r²SCAN+rVV10 single point with band energies, 2 runs (8 atoms, 81 k-points): 7 s (bands at 1 k-point) and 8 s (bands at 53 k-points) on 4 vCPUs (AMD EPYC).", "r²SCAN+rVV10 single point with band energies, 5 runs (8 atoms, 81 k-points): from 5 s (bands at 256 k-points) to 15 s (bands at 320 k-points) on 16 vCPUs, summing to 44 s.", "BoltzTraP2, band interpolation and Boltzmann transport (8 atoms, 2 bands, 785 irreducible k-points): 24 s on 4 vCPUs (AMD EPYC).", "Together these used 14 vCPU-minutes."]}}